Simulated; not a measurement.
{"formula": "BaNd2NiO5", "space_group": "Immm", "property": "phonon spectrum", "method": {"name": "harmonic phonons by finite displacements in r²SCAN+U", "program": "Our DFT code for the forces and phonopy 4.13 for the interpolation, with our own scripts for the force constants and sums", "known_error": "In our tests of r²SCAN on magnetic insulators, mostly with a U, the highest optical frequency at Γ, without any longitudinal shift, was typically 1% from the measured one and at worst 35% (17 crystals), and the entropy, which lacks the spins' part, up to 22% too low (4)."}, "notes": ["The force constants are from frozen waves at 6 distinct wavevectors, on a superlattice that is at least 7 Å across.", "Its magnetic state has less symmetry than its space group, as has any distortion that comes with it, which can split modes, and where it makes two kinds of one named point, the softer is listed.", "The LO–TO splitting is from Born charges and ε∞ found by perturbation theory in our DFT code with PBEsol+U, on the crystal as relaxed in PBEsol+U, so the longitudinal modes and the highest frequency are less sure than the rest.", "The optical frequencies at Γ are without the shift of the longitudinal modes.", "On a superlattice under 10 Å across the displacements may be off by 5% or more, since it has few of the long waves on which they rest.", "The sums over the modes are given whether or not the crystal survives to each temperature, and leave out anharmonicity, thermal expansion and the spins' part.", "The sums also lack the part of the 4f electrons that are held in the core.", "An instability between the calculated wavevectors could be missed, as could a weak one to a uniform strain.", "The Debye temperature is that of a Debye spectrum with the same mean frequency, and can lie far from the usual one, which rests on the sound waves.", "The dispersion's lines are in the reciprocal axes of the conventional cell, and run from Γ up to the wave that doubles the primitive cell. A point with * is interpolated, which is least sure for the lowest branches, and can make a real mode imaginary. At ζ = 0 the longitudinal modes have their shift for that direction. On a superlattice under 10 Å across, a low mode with * can be off by half or more, as one was in our test of HfVGe. The moments make some equivalent directions unlike. Each line is only one of those, and its indices don't say which.", "Wavevectors q are in the reciprocal axes of the conventional cell.", "Our tests of these vibrations against measurement had no crystal with a partly filled 4f shell in the core.", "The remaining notes are on the crystal's structure and ground state.", "Nd is calculated as trivalent, with its 4f electrons held in the core, so their moment and levels are left out. Its PAW file is pslibrary's, regenerated with an added f projector that was set by agreement with VASP.", "In our tests on oxides of divalent Mn or Ni, the gap in r²SCAN with a U was mostly too narrow, by up to 1.8 eV.", "r²SCAN+U can choose the wrong magnetic order, or give one to a crystal that really has none."], "structure": {"cell": {"a": 3.838, "b": 5.943, "c": 11.74}, "sites": [["Ba", "2a", 0, 0, 0], ["Nd", "4j", 0.5, 0, 0.2975], ["Ni", "2c", 0.5, 0.5, 0], ["O", "2d", 0.5, 0, 0.5], ["O", "8l", 0, 0.2415, 0.3558]], "relaxed_in": "r²SCAN+U (U = 2.4 eV on Ni)", "starting_structure": "a measured one from the Crystallography Open Database"}, "values": {"has_imaginary_modes": false, "highest_frequency_cm-1": 723, "optical_frequencies_at_gamma_cm-1": [25, 78, 104, 106, 126, 157, 176, 180, 180, 193, 210, 258, 268, 291, 304, 309, 323, 356, 386, 412, 416, 487, 554, 696], "highest_longitudinal_frequency_at_gamma_cm-1": 723, "frequencies_at_zone_boundary_cm-1": {"q = (0, 0, 1)": [19, 60, 65, 80, 92, 101, 113, 138, 148, 151, 178, 184, 194, 202, 250, 263, 285, 314, 319, 341, 383, 407, 445, 457, 539, 568, 696], "q = (0, 1/2, 1/2)": [23, 66, 73, 81, 92, 102, 122, 139, 153, 171, 177, 189, 209, 263, 267, 296, 303, 306, 320, 333, 389, 406, 428, 443, 532, 551, 696], "q = (1/2, 0, 1/2)": [46, 71, 80, 96, 120, 121, 138, 140, 145, 158, 178, 204, 218, 250, 280, 288, 304, 319, 351, 353, 357, 368, 414, 426, 502, 530, 691], "q = (1/2, 1/2, 0)": [70, 78, 88, 94, 101, 135, 137, 142, 153, 164, 192, 216, 240, 249, 289, 298, 316, 328, 333, 369, 378, 390, 413, 413, 473, 526, 691]}, "dispersion_cm-1": {"(ζ, 0, 0)": {"ζ = 0": [0, 0, 0, 51, 78, 104, 106, 126, 157, 176, 180, 193, 210, 218, 258, 268, 291, 304, 323, 355, 386, 412, 416, 452, 487, 554, 723], "ζ = 1/2*": [47, 71, 77, 96, 121, 129, 135, 146, 147, 151, 182, 195, 214, 256, 265, 301, 308, 321, 348, 352, 356, 368, 409, 433, 496, 533, 691], "ζ = 1": [19, 60, 65, 80, 92, 101, 113, 138, 148, 151, 178, 184, 194, 202, 250, 263, 285, 314, 319, 341, 383, 407, 445, 457, 539, 568, 696]}, "(0, ζ, 0)": {"ζ = 0": [0, 0, 0, 25, 87, 104, 126, 129, 157, 176, 180, 180, 193, 210, 258, 291, 304, 309, 319, 323, 386, 412, 416, 487, 510, 554, 696], "ζ = 1/2*": [23, 67, 72, 87, 88, 102, 117, 130, 167, 173, 177, 185, 207, 263, 264, 291, 301, 312, 318, 332, 395, 406, 425, 446, 534, 547, 696], "ζ = 1": [19, 60, 65, 80, 92, 101, 113, 138, 148, 151, 178, 184, 194, 202, 250, 263, 285, 314, 319, 341, 383, 407, 445, 457, 539, 568, 696]}, "(0, 0, ζ)": {"ζ = 0": [0, 0, 0, 25, 78, 106, 110, 126, 157, 176, 180, 180, 210, 216, 258, 268, 291, 309, 323, 355, 381, 386, 416, 487, 541, 554, 696], "ζ = 1/2*": [20, 35, 53, 75, 78, 102, 106, 121, 146, 174, 179, 186, 206, 208, 257, 260, 288, 312, 321, 346, 382, 399, 429, 472, 542, 561, 696], "ζ = 1": [19, 60, 65, 80, 92, 101, 113, 138, 148, 151, 178, 184, 194, 202, 250, 263, 285, 314, 319, 341, 383, 407, 445, 457, 539, 568, 696]}}, "density_of_states": {"bin_width_cm-1": 40, "percent_of_modes": [1, 9, 12, 12, 10, 5, 8, 10, 8, 6, 7, 3, 2, 4, 0, 0, 0, 4, 0]}, "mean_frequency_cm-1": 265, "mean_frequency_by_element_cm-1": {"Ba": 82, "Nd": 154, "Ni": 215, "O": 356}, "debye_temperature_of_the_mean_frequency_K": 508, "widest_gap_cm-1": 123, "branch_groups": [{"branches": 26, "range_cm-1": [0, 568], "kinetic_energy_percent": {"O": 54, "Nd": 23, "Ba": 12, "Ni": 11}}, {"branches": 1, "range_cm-1": [691, 723], "kinetic_energy_percent": {"O": 90}}], "zero_point_energy_meV_per_atom": 49.3, "vibrational_free_energy_meV_per_atom": {"50 K": 49, "100 K": 46, "200 K": 32, "298 K": 10, "600 K": -99, "1000 K": -302}, "vibrational_entropy_J_per_K_mol_atoms": {"50 K": 2.6, "100 K": 8.0, "200 K": 18.2, "298 K": 26.1, "600 K": 42.1, "1000 K": 54.4}, "isochoric_heat_capacity_J_per_K_mol_atoms": {"50 K": 5.0, "100 K": 11.1, "200 K": 18.2, "298 K": 21.2, "600 K": 23.9, "1000 K": 24.5}, "isochoric_specific_heat_at_298_K_J_per_g_K": 0.338, "mean_on_site_force_constant_N_per_m": {"Ba": 68, "Nd": 246, "Ni": 216, "O": 138}, "rms_displacement_along_one_axis_at_298_K_Å": {"Ba": 0.119, "Nd": 0.063, "Ni": 0.079, "O": 0.095}, "rms_displacement_along_one_axis_at_0_K_Å": {"Ba": 0.043, "Nd": 0.03, "Ni": 0.042, "O": 0.061}, "rms_displacement_by_axis_at_298_K_Å": {"Ba": {"a": 0.157, "b": 0.101, "c": 0.089}, "Nd": {"a": 0.065, "b": 0.064, "c": 0.061}, "Ni": {"a": 0.054, "b": 0.096, "c": 0.082}, "O": {"a": 0.089, "b": 0.109, "c": 0.087}}}, "ground_state": {"method": "r²SCAN+U", "program": "our DFT code", "energy_above_hull_meV_per_atom": 0, "magnetic_order_without_4f_moments": "antiferromagnetic"}, "notes_on_the_results": {"notes": ["The zone's boundary is listed only where a wave doubles the cell. The softest mode there has 99% of its kinetic energy on Ba, and moves the atoms mostly along a. Ba moves furthest.", "The forces are those of its calculated antiferromagnetic order at 0 K."]}, "run_times": {"this_property": ["Our DFT code, r²SCAN+U single point, 80 runs (spin-polarised): from 27 s (18 atoms, 64 k-points) to 2.8 min (36 atoms, 32 k-points) on 16 vCPUs, summing to 1.7 h.", "Our DFT code, PBEsol+U single point (18 atoms, 32 k-points, spin-polarised): 15 s on 4 vCPUs (AMD EPYC).", "Our DFT code, PBEsol+U single point (18 atoms, 160 k-points, spin-polarised): 25 s on 16 vCPUs (AMD EPYC).", "Our DFT code, PBEsol+U relaxation (18 atoms, 32 k-points, spin-polarised, 5 steps): 45 s on 16 vCPUs (Intel Xeon).", "Our DFT code, PBEsol+U single point with band energies, 3 runs (18 atoms, 160 k-points, spin-polarised): from 23 s (bands at 17 k-points) to 46 s (bands at 40 k-points) on 16 vCPUs, summing to 1.8 min.", "Our DFT code, PBEsol+U DFPT permittivity and Born charges with their ground state (18 atoms, 63 k-points, 192-point k-mesh for the field's response in a reduced basis, spin-polarised): 6.5 min on 16 vCPUs (AMD EPYC).", "phonopy, phonon spectrum and thermal properties from given force constants (9 atoms): 3 s on 4 vCPUs (Intel Xeon).", "phonopy, phonon density of states from given force constants (9 atoms): 2 s on 4 vCPUs (Intel Xeon).", "phonopy, phonon dispersion from given force constants (9 atoms): 1 s on 4 vCPUs (Intel Xeon).", "Together these used 30 vCPU-hours."]}}